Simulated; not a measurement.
{"formula": "LiFeI4", "space_group": "P-42c", "property": "band gap", "method": {"name": "HSE06, without phonons or spin–orbit coupling, but for the values that name the coupling", "program": "dft", "known_error": "In our tests on 44 magnetic insulators of 3d metals, HSE06 missed the measured gap, mostly an edge of absorption, by 0.7 eV on average, and was usually too wide."}, "notes": ["That is with the moments along c, and is only an estimate, since a magnet's band edges may be other states in the two methods.", "The remaining notes are on the crystal's structure and ground state.", "r²SCAN+U+rVV10 can choose the wrong magnetic order, or give one to a crystal that really has none."], "values": {"band_gap_eV": 2.21, "gap_type": "indirect", "valence_top_at": "X", "conduction_bottom_at": "R", "least_direct_gap_eV": 2.27, "least_direct_gap_at": "X", "band_gap_with_spin_orbit_eV": 2.05, "sizes_of_the_largest_moments_within_atomic_spheres_μB": {"Fe": 3.9, "I": 0.12}}, "structure": {"cell": {"a": 6.23, "c": 11.718}, "sites": [["Li", "2e", 0, 0, 0], ["Fe", "2b", 0.5, 0, 0.25], ["I", "8n", 0.2512, 0.2688, 0.6274]], "relaxed_in": "r²SCAN+U+rVV10 (U = 2.5 eV on Fe)", "starting_structure": "a calculated one, made by putting other elements into a structure from the Materials Project or the Crystallography Open Database and relaxing it with the learned potential PET-OMat"}, "ground_state": {"method": "r²SCAN+U+rVV10", "program": "dft", "energy_above_hull_meV_per_atom": 64, "band_gap_eV": 1.49, "band_gap_with_spin_orbit_eV": 1.33, "magnetic_order": "antiferromagnetic"}, "notes_on_the_results": {"notes": ["At their nearest, the two edges' k-points lie 0.27 Å⁻¹ apart.", "The gap with spin–orbit coupling is HSE06's, less the 0.16 eV that the coupling takes from the gap in r²SCAN+U+rVV10 on this structure."]}, "run_times": {"this_property": ["HSE06 single point with band energies (12 atoms, 18 k-points, bands at 6 k-points, spin-polarised): 34 s on 16 vCPUs (AMD EPYC)."]}}